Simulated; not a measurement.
{"material": "amorphous SiO₂/largely crystalline HfO₂ with an oxide layer of 50% Sm and 50% V", "family": "dipole layers between amorphous silica and largely crystalline hafnia", "design": {"dopant": "Sm", "codopant": "V", "share": 50}, "added_cations_1e14_per_cm2": {"Sm": 3.63, "V": 3.63}, "method": "Learned potentials made this structure. NEP89 quenched the two films, and PET-MAD relaxed them, and then, with every mass set to 25 u, melted the middle of the stack at 5000 K, held it at 3200 K for 4.5 ps, cooled it to 1400 K in 9 ps and then to 100 K, and relaxed it. r²SCAN in our DFT code at 500 eV (PAW, Γ point, dipole correction) then relaxed it for up to 12 steps, towards 0.12 eV/Å. Atoms tagged 0 stayed where the potentials put them, and those tagged 2 moved as one body. The undoped stacks' and crystalline oxides' values were calculated beforehand in our DFT code, with the same PAW files. A threshold shift is the vacuum step of a blank, which is the same stack with a layer of HfO₂, less this stack's. The learned potential is poor for open 4f shells, so it melted Y in place of Sm, and only the DFT relaxation tells the two apart. There Sm is trivalent, with its 4f electrons held in the core, so their levels are left out of the gap.", "check_against_measurements": "This method missed its check: for six elements, differences between mean shifts were 0.32 V off, where 0.25 was allowed and predicting no change gives 0.44. That supports a large change's direction, and not its size. The other quantities are unchecked. No measured shift was compared for Sm. No measured shift was compared for V.", "limits": "There is no silicon channel, gate metal or fixed charge, and the layer was put at the interface by hand. The potentials have no explicit long-range electrostatics. PET-MAD's energies favour large dipoles more than r²SCAN's do, so it probably exaggerates differences between layers. The slab's free faces can set its gap. The melt's height is fixed by an assumed volume for each oxide, which the added thickness mostly repeats.", "note": "This is one small glass. Its step scatters from glass to glass by 0.6 to 1.2 V, depending on the layer, so only the mean of many is a prediction. A state's shares are as our DFT code divides it among the atoms, and another division would give other shares.", "caution": "Some of these results are doubtful; see the notes after them.", "zero_of_the_shifts": "The blank only adds HfO₂ to HfO₂, which should shift nothing, yet its vacuum step lies 0.26 ± 0.05 V from that of the stack with no layer, for an unknown cause. So the zero of these shifts is unsure by about that much, and those from the blank were mostly more negative than the measured ones. This layer's mean shift is negative from the blank and positive from the stack with no layer, so the calculation doesn't show which way it moves a threshold.", "threshold_shift_of_all_cells_V": {"mean": -0.241, "standard_error": 0.066, "cells": 127, "mean_from_the_stack_with_no_layer": 0.026}, "r2SCAN": {"vacuum_step_hafnia_less_silica_eV": -0.373, "slab_gap_eV": 1.418, "highest_filled_state_shares": {"Si": 0.0, "O": 0.94, "Hf": 0.06, "Sm": 0.0, "V": 0.0}, "lowest_empty_state_shares": {"Si": 0.01, "O": 0.27, "Hf": 0.0, "Sm": 0.0, "V": 0.71}, "threshold_shift_V": -0.787, "largest_force_left_eV_per_angstrom": 0.041, "dopants": {"Sm": {"effective_coordination_number": 5.34, "oxygen_bond_angstrom": 2.297, "share_of_its_oxygens_on_Si": 0.22, "share_of_its_oxygens_on_Hf": 0.5}, "V": {"effective_coordination_number": 3.69, "oxygen_bond_angstrom": 1.697, "share_of_its_oxygens_on_Si": 0.33, "share_of_its_oxygens_on_Hf": 0.2}}, "Si_O_Si_bridges": 44, "oxygens_on_one_Si": 8, "O_O_bonds": 0}, "structure_from_the_learned_potentials": {"cell_angstrom": [10.5, 10.5, 30.0], "elements": "Si Si O O Si O Si O Si Si O O O O O O Si O O Si O O Si O O O O O Si O O O O Si O O Si Si O O Si O Si Si O O Si Si O O O O O O Si O O O O O O O Si O O Si O Si Si O O Si O O O O O O Hf O Hf O O O Hf O O O O O O O Hf O O Hf O O O Hf O Hf Hf Hf Hf O Hf O Hf Hf O Hf O O O O O Hf O O Hf Hf O O Hf Hf O O O O O O O O O Hf Hf O O O Hf O Hf Hf O O Sm O O O O Sm O O O O V Sm O O O O V O O V Sm V", "tags": "010100001110000111011110010011111110011000011100010101100011100111101110222111122111211111221222111121221221211221212112212121111211122211211112111111111111111111111111", "positions_angstrom": [[4.026, 0.804, 6.198], [8.669, 4.735, 10.134], [7.85, 9.579, 5.352], [8.129, 6.216, 9.755], [6.425, 9.243, 6.109], [7.815, 1.216, 8.565], [9.622, 6.257, 6.027], [5.628, 2.714, 8.845], [5.092, 7.244, 11.185], [3.025, 2.529, 10.9], [1.496, 5.44, 11.832], [0.784, 2.546, 5.507], [5.471, 4.987, 5.558], [0.204, 5.222, 5.326], [9.85, 6.064, 7.645], [5.878, 7.625, 9.807], [7.078, 2.324, 9.44], [1.831, 9.847, 9.53], [6.724, 6.075, 7.619], [6.639, 6.344, 9.174], [10.237, 4.614, 9.823], [3.592, 3.888, 10.221], [1.591, 4.261, 12.936], [9.876, 7.841, 5.68], [8.093, 5.905, 5.517], [4.891, 8.607, 12.059], [2.8, 4.302, 5.446], [1.184, 4.244, 7.519], [6.881, 4.931, 12.506], [6.878, 1.907, 10.995], [1.638, 6.166, 9.212], [2.326, 1.788, 9.625], [6.1, 1.221, 13.468], [4.736, 4.033, 9.108], [5.737, 5.117, 9.734], [3.598, 0.368, 7.731], [8.024, 10.09, 8.475], [2.022, 6.497, 10.757], [6.024, 6.234, 12.053], [4.524, 2.376, 6.042], [1.084, 0.961, 5.81], [5.212, 10.276, 5.725], [9.383, 9.387, 5.921], [8.822, 9.481, 11.551], [0.298, 4.068, 13.806], [4.313, 1.768, 11.556], [1.238, 4.073, 5.907], [2.177, 0.593, 8.52], [4.113, 4.438, 7.698], [8.127, 10.286, 12.782], [6.049, 7.687, 5.711], [3.625, 6.678, 10.87], [2.629, 0.649, 5.329], [8.183, 9.608, 10.031], [7.508, 0.575, 14.09], [6.734, 9.429, 7.711], [9.28, 9.691, 7.527], [1.032, 0.646, 7.398], [8.008, 3.608, 9.21], [2.029, 2.923, 12.097], [1.289, 7.873, 11.135], [10.432, 10.447, 5.228], [4.257, 4.004, 6.141], [8.465, 1.739, 14.592], [5.878, 3.683, 12.689], [1.335, 9.47, 11.035], [10.36, 10.016, 11.385], [0.467, 5.274, 8.539], [5.772, 2.122, 12.181], [8.731, 7.917, 12.017], [2.406, 9.942, 12.219], [6.55, 6.152, 6.024], [5.471, 9.873, 23.96], [7.937, 8.454, 22.617], [2.922, 9.997, 24.073], [3.85, 4.753, 18.292], [4.115, 6.582, 19.974], [0.168, 1.345, 22.029], [2.562, 3.118, 18.602], [10.444, 10.024, 24.116], [9.773, 1.45, 23.763], [6.473, 1.006, 18.237], [0.135, 8.232, 22.021], [8.179, 4.494, 11.642], [9.54, 4.787, 23.63], [4.903, 6.239, 15.334], [6.487, 2.988, 19.938], [9.308, 10.16, 20.293], [3.654, 2.005, 14.91], [0.219, 4.875, 21.993], [3.033, 6.654, 24.001], [7.961, 4.602, 22.446], [5.156, 1.43, 19.888], [0.537, 3.113, 23.91], [8.406, 6.48, 24.091], [6.693, 10.058, 22.39], [8.728, 3.924, 16.801], [9.061, 8.495, 18.39], [5.405, 5.045, 21.958], [2.651, 6.542, 18.517], [5.501, 1.398, 22.154], [5.114, 8.345, 19.823], [4.176, 8.336, 23.511], [1.866, 3.109, 22.384], [7.922, 10.129, 18.826], [2.689, 8.363, 22.097], [1.578, 10.06, 22.467], [1.376, 8.333, 18.356], [4.228, 1.15, 23.764], [10.398, 1.396, 19.863], [9.444, 7.499, 14.652], [9.598, 8.129, 23.668], [0.346, 6.54, 23.972], [6.506, 8.587, 18.32], [2.766, 4.901, 22.156], [9.314, 3.239, 19.674], [5.754, 1.84, 24.772], [5.229, 4.733, 19.876], [6.578, 10.205, 20.394], [8.624, 3.06, 24.472], [6.902, 6.428, 22.573], [0.036, 4.805, 19.937], [8.012, 0.97, 23.042], [1.32, 3.071, 20.35], [4.296, 5.037, 23.665], [7.737, 6.847, 18.61], [6.894, 8.037, 14.119], [1.383, 1.229, 18.59], [9.375, 6.419, 19.743], [3.452, 3.114, 23.834], [1.3, 4.862, 18.418], [1.39, 6.642, 20.289], [5.332, 8.452, 21.881], [5.525, 6.866, 23.947], [2.706, 1.245, 22.242], [1.66, 6.564, 22.403], [7.672, 2.884, 18.226], [1.324, 9.965, 20.384], [5.984, 4.393, 24.452], [3.958, 3.103, 20.264], [2.57, 10.01, 18.509], [4.039, 10.106, 19.916], [0.02, 8.342, 19.839], [6.813, 2.907, 23.532], [6.715, 6.873, 20.408], [3.902, 8.257, 18.05], [10.093, 2.863, 15.394], [2.912, 7.52, 13.775], [7.624, 5.429, 13.874], [3.962, 1.628, 18.185], [1.699, 2.824, 16.62], [5.24, 1.266, 16.254], [2.836, 4.769, 13.959], [6.806, 5.002, 18.472], [9.03, 1.231, 18.231], [6.226, 3.037, 16.693], [8.268, 7.248, 13.624], [6.895, 4.901, 15.95], [4.298, 9.647, 14.475], [0.97, 1.167, 14.708], [6.868, 10.321, 15.441], [7.354, 6.863, 16.632], [2.271, 1.451, 15.682], [2.429, 6.349, 16.324], [2.831, 0.006, 16.548], [3.586, 9.001, 13.165], [5.912, 8.333, 16.031], [3.26, 6.159, 14.915]]}, "structure_after_r2SCAN": {"cell_angstrom": [10.5, 10.5, 30.0], "elements": "Si Si O O Si O Si O Si Si O O O O O O Si O O Si O O Si O O O O O Si O O O O Si O O Si Si O O Si O Si Si O O Si Si O O O O O O Si O O O O O O O Si O O Si O Si Si O O Si O O O O O O Hf O Hf O O O Hf O O O O O O O Hf O O Hf O O O Hf O Hf Hf Hf Hf O Hf O Hf Hf O Hf O O O O O Hf O O Hf Hf O O Hf Hf O O O O O O O O O Hf Hf O O O Hf O Hf Hf O O Sm O O O O Sm O O O O V Sm O O O O V O O V Sm V", "tags": "010100001110000111011110010011111110011000011100010101100011100111101110222111122111211111221222111121221221211221212112212121111211122211211112111111111111111111111111", "positions_angstrom": [[4.026, 0.804, 6.198], [8.671, 4.728, 10.086], [7.85, 9.579, 5.352], [8.141, 6.22, 9.739], [6.425, 9.243, 6.109], [7.815, 1.216, 8.565], [9.622, 6.257, 6.027], [5.628, 2.714, 8.845], [5.085, 7.267, 11.157], [2.992, 2.561, 10.864], [1.502, 5.472, 11.725], [0.784, 2.546, 5.507], [5.471, 4.987, 5.558], [0.204, 5.222, 5.326], [9.85, 6.064, 7.645], [5.896, 7.636, 9.793], [7.084, 2.338, 9.422], [1.841, 9.846, 9.508], [6.724, 6.075, 7.619], [6.647, 6.348, 9.17], [10.245, 4.598, 9.813], [3.576, 3.915, 10.194], [1.533, 4.306, 12.831], [9.876, 7.841, 5.68], [8.093, 5.905, 5.517], [4.85, 8.627, 12.026], [2.8, 4.302, 5.446], [1.184, 4.244, 7.519], [6.877, 4.946, 12.45], [6.873, 1.947, 10.981], [1.616, 6.224, 9.159], [2.3, 1.806, 9.598], [6.01, 1.195, 13.396], [4.742, 4.037, 9.103], [5.751, 5.115, 9.73], [3.598, 0.368, 7.731], [8.024, 10.09, 8.475], [2.028, 6.555, 10.693], [5.992, 6.245, 12.034], [4.524, 2.376, 6.042], [1.084, 0.961, 5.81], [5.212, 10.276, 5.725], [9.383, 9.387, 5.921], [8.824, 9.505, 11.53], [0.195, 4.194, 13.641], [4.288, 1.811, 11.504], [1.238, 4.073, 5.907], [2.177, 0.593, 8.52], [4.113, 4.438, 7.698], [8.111, 10.326, 12.732], [6.049, 7.687, 5.711], [3.631, 6.711, 10.783], [2.629, 0.649, 5.329], [8.17, 9.599, 10.019], [7.455, 0.621, 14.012], [6.734, 9.429, 7.711], [9.28, 9.691, 7.527], [1.032, 0.646, 7.398], [8.019, 3.614, 9.139], [1.964, 2.948, 12.03], [1.303, 7.92, 11.12], [10.432, 10.447, 5.228], [4.257, 4.004, 6.141], [8.308, 1.881, 14.456], [5.866, 3.704, 12.687], [1.315, 9.512, 11.006], [10.347, 10.071, 11.332], [0.467, 5.274, 8.539], [5.739, 2.154, 12.138], [8.799, 7.951, 12.009], [2.381, 10.044, 12.165], [6.55, 6.152, 6.024], [5.291, 9.946, 23.824], [7.756, 8.527, 22.482], [2.741, 10.07, 23.938], [3.681, 4.818, 18.142], [3.946, 6.643, 19.833], [-0.013, 1.423, 21.894], [2.41, 3.18, 18.463], [10.264, 10.097, 23.981], [9.592, 1.523, 23.628], [6.309, 1.046, 18.135], [-0.047, 8.296, 21.878], [8.137, 4.461, 11.568], [9.36, 4.86, 23.495], [4.736, 6.323, 15.206], [6.304, 3.039, 19.836], [9.146, 10.222, 20.168], [3.445, 1.971, 14.629], [0.045, 4.942, 21.855], [2.852, 6.727, 23.865], [7.781, 4.675, 22.311], [4.988, 1.474, 19.768], [0.356, 3.186, 23.774], [8.225, 6.553, 23.956], [6.512, 10.131, 22.255], [8.54, 4.02, 16.775], [8.906, 8.548, 18.275], [5.23, 5.106, 21.819], [2.48, 6.606, 18.394], [5.32, 1.471, 22.019], [4.947, 8.407, 19.704], [3.996, 8.409, 23.376], [1.686, 3.182, 22.249], [7.771, 10.184, 18.706], [2.508, 8.436, 21.962], [1.397, 10.133, 22.331], [1.221, 8.405, 18.224], [4.048, 1.223, 23.629], [10.242, 1.452, 19.726], [9.456, 7.508, 14.672], [9.418, 8.202, 23.533], [0.165, 6.612, 23.837], [6.359, 8.628, 18.228], [2.586, 4.974, 22.021], [9.14, 3.297, 19.573], [5.573, 1.913, 24.636], [5.041, 4.785, 19.753], [6.404, 10.261, 20.263], [8.443, 3.132, 24.337], [6.722, 6.501, 22.438], [-0.124, 4.85, 19.804], [7.831, 1.043, 22.907], [1.157, 3.127, 20.199], [4.115, 5.11, 23.53], [7.589, 6.887, 18.53], [6.926, 8.038, 14.053], [1.191, 1.294, 18.406], [9.229, 6.471, 19.625], [3.272, 3.187, 23.699], [1.13, 4.913, 18.264], [1.23, 6.698, 20.141], [5.149, 8.527, 21.75], [5.344, 6.939, 23.812], [2.526, 1.318, 22.107], [1.479, 6.637, 22.267], [7.497, 2.934, 18.152], [1.15, 10.058, 20.233], [5.804, 4.466, 24.316], [3.779, 3.163, 20.122], [2.409, 10.092, 18.376], [3.861, 10.162, 19.79], [-0.139, 8.402, 19.699], [6.633, 2.98, 23.397], [6.55, 6.956, 20.302], [3.749, 8.323, 17.91], [9.964, 3.028, 15.323], [2.796, 7.605, 13.654], [7.67, 5.443, 13.783], [3.78, 1.651, 18.077], [1.648, 2.881, 16.444], [5.071, 1.258, 16.08], [2.759, 4.796, 13.876], [6.608, 5.067, 18.385], [8.867, 1.296, 18.11], [6.031, 3.065, 16.64], [8.314, 7.26, 13.605], [6.672, 4.94, 15.815], [4.239, 9.718, 14.396], [0.754, 1.196, 14.588], [6.871, 10.355, 15.358], [7.247, 6.903, 16.556], [2.102, 1.471, 15.497], [2.247, 6.425, 16.175], [2.688, 0.058, 16.388], [3.531, 9.069, 13.088], [5.767, 8.397, 15.971], [3.102, 6.23, 14.789]]}, "notes_on_the_results": {"known_limit": "Where our DFT code holds a lanthanide's 4f shell in the core, it uses pslibrary's PAW files with an added f projector. That projector was set by agreement with VASP, so a repeat in VASP isn't wholly independent. "}, "run_times": ["melt and quench of 2 cells with the learned potential PET-MAD, 64 runs (168 atoms): 2,203 to 5,305 s each on 4 vCPUs (AMD EPYC, Intel Xeon).", "r²SCAN relaxation in our DFT code, 128 runs (168 atoms): 153 to 782 s each on 16 vCPUs (AMD EPYC, Intel Xeon).", "HSE06 single point in our DFT code, 4 runs (168 atoms): 536 to 917 s each on 16 vCPUs (AMD EPYC)."]}